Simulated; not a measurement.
{"material": "amorphous SiO₂/largely crystalline HfO₂ with an oxide layer of 50% La and 50% Pm", "family": "dipole layers between amorphous silica and largely crystalline hafnia", "design": {"dopant": "La", "codopant": "Pm", "share": 50}, "added_cations_1e14_per_cm2": {"La": 3.63, "Pm": 3.63}, "method": "Learned potentials made this structure. NEP89 quenched the two films, and PET-MAD relaxed them, and then, with every mass set to 25 u, melted the middle of the stack at 5000 K, held it at 3200 K for 4.5 ps, cooled it to 1400 K in 9 ps and then to 100 K, and relaxed it. r²SCAN in our DFT code at 500 eV (PAW, Γ point, dipole correction) then relaxed it for up to 12 steps, towards 0.12 eV/Å. Atoms tagged 0 stayed where the potentials put them, and those tagged 2 moved as one body. The undoped stacks' and crystalline oxides' values were calculated beforehand in our DFT code, with the same PAW files. A threshold shift is the vacuum step of a blank, which is the same stack with a layer of HfO₂, less this stack's. The learned potential is poor for open 4f shells, so it melted La in place of Pm, and only the DFT relaxation tells the two apart. There Pm is trivalent, with its 4f electrons held in the core, so their levels are left out of the gap.", "check_against_measurements": "This method missed its check: for six elements, differences between mean shifts were 0.32 V off, where 0.25 was allowed and predicting no change gives 0.44. That supports a large change's direction, and not its size. The other quantities are unchecked. No measured shift was compared for Pm.", "limits": "There is no silicon channel, gate metal or fixed charge, and the layer was put at the interface by hand. The potentials have no explicit long-range electrostatics. PET-MAD's energies favour large dipoles more than r²SCAN's do, so it probably exaggerates differences between layers. The slab's free faces can set its gap. The melt's height is fixed by an assumed volume for each oxide, which the added thickness mostly repeats.", "note": "This is one small glass. Its step scatters from glass to glass by 0.6 to 1.2 V, depending on the layer, so only the mean of many is a prediction. A state's shares are as our DFT code divides it among the atoms, and another division would give other shares.", "caution": "Some of these results are doubtful; see the notes after them.", "zero_of_the_shifts": "The blank only adds HfO₂ to HfO₂, which should shift nothing, yet its vacuum step lies 0.26 ± 0.05 V from that of the stack with no layer, for an unknown cause. So the zero of these shifts is unsure by about that much, and those from the blank were mostly more negative than the measured ones.", "threshold_shift_of_all_cells_V": {"mean": -0.675, "standard_error": 0.064, "cells": 128, "mean_from_the_stack_with_no_layer": -0.411}, "r2SCAN": {"vacuum_step_hafnia_less_silica_eV": -1.017, "slab_gap_eV": 4.244, "highest_filled_state_shares": {"O": 0.91, "Si": 0.0, "Hf": 0.01, "La": 0.07, "Pm": 0.02}, "lowest_empty_state_shares": {"O": 0.38, "Si": 0.04, "Hf": 0.07, "La": 0.49, "Pm": 0.02}, "threshold_shift_V": -0.911, "largest_force_left_eV_per_angstrom": 0.113, "dopants": {"La": {"effective_coordination_number": 4.83, "oxygen_bond_angstrom": 2.402, "share_of_its_oxygens_on_Si": 0.62, "share_of_its_oxygens_on_Hf": 0.38}, "Pm": {"effective_coordination_number": 5.71, "oxygen_bond_angstrom": 2.412, "share_of_its_oxygens_on_Si": 0.44, "share_of_its_oxygens_on_Hf": 0.72}}, "Si_O_Si_bridges": 37, "oxygens_on_one_Si": 22, "O_O_bonds": 0}, "structure_from_the_learned_potentials": {"cell_angstrom": [10.5, 10.5, 29.0], "elements": "O O O O Si O O Si Si Si O O Si O O O O Si Si O O O O O Si Si O Si O O O O O Si Si Si O Si Si Si Si O O O O O O Si O O O O O O O O O O Si Si Si O O Si O O Si O O O Si O O O O O Hf O O Hf O O O O Hf O O O O O O O Hf O Hf O Hf O O Hf O O Hf Hf Hf Hf O Hf Hf O O Hf O O Hf O O O O O O Hf Hf O Hf O O O O O Hf Hf Hf O O Hf O Hf O O Hf O O O O O La La O O O O O Pm O La Pm O La O O O Pm Pm", "tags": "10110100000110001001000101100101011111111000110110010101111011101001000121111222212212211111221112221112111221121212212121112112121222221221122211111111111111111111", "positions_angstrom": [[1.912, 5.807, 10.419], [8.428, 9.501, 7.258], [1.307, 2.552, 9.355], [0.759, 2.934, 12.98], [6.46, 1.243, 5.781], [8.582, 3.14, 13.567], [7.334, 5.438, 5.498], [0.918, 10.482, 6.295], [5.293, 10.36, 8.026], [8.407, 6.592, 5.956], [3.147, 2.494, 5.864], [8.173, 6.941, 11.607], [7.568, 8.402, 11.19], [2.041, 4.934, 5.834], [6.105, 4.55, 7.748], [6.341, 0.931, 7.374], [5.208, 0.081, 9.635], [0.314, 2.493, 8.108], [7.405, 8.448, 7.953], [2.17, 10.067, 9.934], [0.814, 1.424, 7.018], [8.409, 8.034, 5.126], [5.873, 8.886, 7.564], [4.507, 5.065, 10.033], [0.693, 5.272, 6.702], [3.516, 6.132, 16.494], [5.684, 1.714, 11.762], [3.574, 0.929, 5.909], [9.287, 2.164, 8.501], [5.305, 2.67, 9.381], [3.861, 0.274, 7.385], [6.098, 8.751, 11.768], [2.281, 0.068, 5.397], [0.847, 9.544, 9.164], [4.619, 2.169, 15.583], [3.31, 5.343, 11.161], [9.732, 4.849, 12.139], [0.721, 6.421, 9.473], [9.115, 1.31, 9.865], [9.738, 3.215, 12.446], [1.928, 9.956, 13.378], [7.872, 6.982, 7.449], [10.147, 10.115, 5.347], [5.003, 0.852, 5.111], [8.551, 9.497, 11.926], [0.604, 8.022, 9.73], [0.218, 3.897, 7.367], [5.982, 1.456, 10.229], [2.139, 8.376, 13.092], [9.927, 5.966, 5.931], [1.153, 6.205, 7.93], [7.458, 4.509, 10.968], [7.592, 0.254, 5.121], [5.64, 2.2, 14.327], [3.555, 4.084, 7.875], [7.54, 1.06, 10.022], [3.961, 6.548, 11.972], [9.622, 2.176, 11.18], [9.575, 9.726, 13.205], [6.264, 4.364, 6.116], [8.704, 5.505, 11.007], [10.08, 0.001, 9.67], [9.749, 5.772, 9.772], [4.898, 4.13, 8.788], [8.757, 0.252, 14.146], [6.743, 2.852, 5.666], [3.355, 4.049, 6.249], [0.503, 10.456, 12.694], [0.94, 9.397, 7.499], [4.732, 4.597, 5.561], [8.635, 9.6, 5.648], [7.569, 8.502, 9.565], [4.422, 9.47, 22.073], [8.377, 7.687, 20.206], [1.733, 9.995, 14.982], [2.704, 2.224, 17.869], [9.407, 4.343, 18.542], [7.19, 0.723, 23.833], [1.893, 9.468, 21.867], [0.65, 2.47, 23.456], [7.19, 7.726, 23.845], [8.324, 4.391, 20.171], [7.19, 4.219, 23.839], [4.747, 4.224, 23.882], [1.203, 7.746, 14.934], [4.747, 7.718, 23.884], [4.426, 2.472, 22.068], [5.862, 7.822, 19.357], [8.299, 0.605, 20.248], [8.413, 4.262, 16.613], [0.68, 3.799, 19.267], [10.238, 7.338, 16.341], [5.895, 2.471, 23.462], [9.669, 9.469, 22.076], [1.866, 4.054, 14.451], [3.12, 4.218, 20.254], [2.283, 0.798, 16.616], [4.748, 0.722, 23.884], [7.142, 5.979, 21.884], [5.894, 9.47, 23.465], [0.029, 6.156, 18.98], [2.724, 7.679, 20.121], [9.711, 0.486, 18.708], [0.645, 5.971, 23.458], [2.142, 2.456, 19.709], [2.069, 9.599, 19.721], [3.403, 5.014, 15.343], [3.307, 7.72, 22.353], [5.89, 5.971, 23.465], [0.773, 0.894, 19.81], [0.224, 0.811, 16.937], [8.554, 7.722, 22.366], [8.778, 2.298, 18.233], [7.14, 9.472, 21.88], [6.899, 6.161, 19.753], [4.424, 5.972, 22.065], [10.003, 4.224, 23.886], [4.387, 0.647, 16.114], [1.944, 7.724, 23.831], [5.896, 0.195, 18.877], [9.67, 5.974, 22.072], [1.935, 5.791, 19.628], [7.082, 9.411, 19.776], [3.252, 0.722, 20.282], [3.31, 4.222, 22.35], [3.024, 2.414, 15.117], [5.376, 3.128, 16.677], [1.897, 2.473, 21.867], [5.103, 6.416, 16.797], [1.944, 4.217, 23.824], [6.397, 4.855, 16.703], [3.312, 0.721, 22.35], [8.558, 4.222, 22.365], [10.004, 0.722, 23.885], [9.673, 2.474, 22.072], [0.649, 9.468, 23.457], [2.77, 9.815, 17.846], [8.561, 0.722, 22.362], [1.944, 0.718, 23.821], [6.794, 5.174, 14.704], [9.502, 7.702, 18.176], [1.894, 5.977, 21.871], [10.001, 7.719, 23.889], [7.146, 2.476, 21.878], [2.744, 5.749, 17.858], [0.267, 9.065, 18.957], [3.745, 8.658, 11.256], [5.996, 3.972, 12.777], [6.077, 4.589, 18.799], [2.929, 7.571, 15.989], [7.978, 6.244, 18.011], [6.192, 9.13, 15.27], [9.947, 8.322, 13.89], [5.019, 8.991, 17.088], [1.026, 5.918, 14.22], [9.191, 2.08, 15.688], [9.116, 5.645, 14.716], [3.187, 4.003, 12.093], [6.363, 10.461, 13.637], [0.335, 3.725, 15.598], [3.181, 0.18, 12.663], [8.335, 9.446, 18.12], [2.127, 1.859, 11.232], [6.507, 2.335, 19.486]]}, "structure_after_r2SCAN": {"cell_angstrom": [10.5, 10.5, 29.0], "elements": "O O O O Si O O Si Si Si O O Si O O O O Si Si O O O O O Si Si O Si O O O O O Si Si Si O Si Si Si Si O O O O O O Si O O O O O O O O O O Si Si Si O O Si O O Si O O O Si O O O O O Hf O O Hf O O O O Hf O O O O O O O Hf O Hf O Hf O O Hf O O Hf Hf Hf Hf O Hf Hf O O Hf O O Hf O O O O O O Hf Hf O Hf O O O O O Hf Hf Hf O O Hf O Hf O O Hf O O O O O La La O O O O O Pm O La Pm O La O O O Pm Pm", "tags": "10110100000110001001000101100101011111111000110110010101111011101001000121111222212212211111221112221112111221121212212121112112121222221221122211111111111111111111", "positions_angstrom": [[1.913, 5.819, 10.412], [8.428, 9.501, 7.258], [1.29, 2.541, 9.364], [0.739, 2.801, 12.868], [6.46, 1.243, 5.781], [8.568, 3.076, 13.496], [7.334, 5.438, 5.498], [0.918, 10.482, 6.295], [5.293, 10.36, 8.026], [8.407, 6.592, 5.956], [3.147, 2.494, 5.864], [8.16, 6.883, 11.57], [7.547, 8.339, 11.168], [2.041, 4.934, 5.834], [6.105, 4.55, 7.748], [6.341, 0.931, 7.374], [5.18, 0.07, 9.63], [0.314, 2.493, 8.108], [7.405, 8.448, 7.953], [2.118, 10.095, 9.943], [0.814, 1.424, 7.018], [8.409, 8.034, 5.126], [5.873, 8.886, 7.564], [4.477, 4.987, 10.081], [0.693, 5.272, 6.702], [3.519, 6.064, 16.383], [5.702, 1.712, 11.729], [3.574, 0.929, 5.909], [9.287, 2.164, 8.501], [5.306, 2.651, 9.334], [3.861, 0.274, 7.385], [6.063, 8.658, 11.721], [2.281, 0.068, 5.397], [0.823, 9.533, 9.157], [4.628, 2.106, 15.506], [3.26, 5.28, 11.186], [9.732, 4.778, 12.1], [0.716, 6.412, 9.469], [9.076, 1.256, 9.811], [9.722, 3.135, 12.37], [1.911, 9.894, 13.293], [7.872, 6.982, 7.449], [10.147, 10.115, 5.347], [5.003, 0.852, 5.111], [8.513, 9.447, 11.898], [0.614, 8.01, 9.725], [0.218, 3.897, 7.367], [5.968, 1.445, 10.197], [2.118, 8.318, 12.994], [9.927, 5.966, 5.931], [1.153, 6.205, 7.93], [7.477, 4.454, 10.905], [7.592, 0.254, 5.121], [5.669, 2.11, 14.268], [3.555, 4.084, 7.875], [7.505, 1.005, 9.949], [3.936, 6.459, 12.01], [9.567, 2.084, 11.14], [9.566, 9.683, 13.142], [6.264, 4.364, 6.116], [8.711, 5.46, 10.973], [10.021, -0.06, 9.619], [9.754, 5.749, 9.748], [4.898, 4.13, 8.788], [8.749, 0.187, 14.108], [6.743, 2.852, 5.666], [3.355, 4.049, 6.249], [0.488, 10.419, 12.611], [0.94, 9.397, 7.499], [4.732, 4.597, 5.561], [8.635, 9.6, 5.648], [7.571, 8.48, 9.553], [4.339, 9.314, 21.935], [8.302, 7.536, 20.066], [1.73, 9.925, 14.892], [2.678, 2.129, 17.759], [9.371, 4.228, 18.45], [7.108, 0.568, 23.694], [1.81, 9.312, 21.728], [0.568, 2.314, 23.317], [7.108, 7.57, 23.706], [8.279, 4.224, 20.064], [7.108, 4.063, 23.701], [4.665, 4.068, 23.743], [1.19, 7.642, 14.82], [4.664, 7.562, 23.746], [4.343, 2.316, 21.93], [5.801, 7.717, 19.178], [8.261, 0.459, 20.111], [8.472, 4.158, 16.523], [0.63, 3.639, 19.112], [10.186, 7.096, 16.193], [5.813, 2.315, 23.323], [9.586, 9.314, 21.938], [1.948, 3.999, 14.238], [3.046, 4.072, 20.121], [2.302, 0.702, 16.512], [4.666, 0.567, 23.746], [7.059, 5.823, 21.745], [5.812, 9.314, 23.326], [-0.038, 6.014, 18.867], [2.663, 7.526, 19.993], [9.68, 0.321, 18.558], [0.563, 5.815, 23.319], [2.087, 2.301, 19.589], [2.009, 9.444, 19.58], [3.427, 4.964, 15.211], [3.225, 7.565, 22.214], [5.807, 5.816, 23.326], [0.707, 0.723, 19.698], [0.229, 0.742, 16.838], [8.472, 7.566, 22.228], [8.684, 2.138, 18.108], [7.058, 9.316, 21.741], [6.801, 6.034, 19.632], [4.342, 5.817, 21.926], [9.92, 4.068, 23.748], [4.397, 0.582, 16.049], [1.861, 7.568, 23.692], [5.89, 0.088, 18.716], [9.588, 5.818, 21.933], [1.888, 5.643, 19.486], [7.028, 9.285, 19.628], [3.178, 0.564, 20.148], [3.228, 4.066, 22.211], [3.038, 2.353, 15.019], [5.379, 3.096, 16.567], [1.815, 2.317, 21.728], [5.094, 6.355, 16.733], [1.861, 4.062, 23.686], [6.427, 4.815, 16.598], [3.23, 0.565, 22.212], [8.476, 4.067, 22.226], [9.921, 0.566, 23.746], [9.59, 2.318, 21.934], [0.566, 9.312, 23.318], [2.772, 9.698, 17.726], [8.478, 0.566, 22.223], [1.861, 0.563, 23.682], [6.884, 5.122, 14.642], [9.442, 7.544, 18.018], [1.812, 5.821, 21.733], [9.919, 7.563, 23.75], [7.063, 2.321, 21.74], [2.697, 5.652, 17.716], [0.237, 8.914, 18.744], [3.717, 8.561, 11.211], [6.077, 3.94, 12.759], [6.088, 4.418, 18.708], [2.928, 7.509, 15.89], [7.896, 6.11, 17.889], [6.094, 9.045, 15.207], [9.983, 8.296, 13.824], [4.941, 8.912, 17.022], [1.077, 5.852, 14.051], [9.2, 1.997, 15.594], [9.265, 5.403, 14.692], [3.028, 3.941, 12.107], [6.324, 10.364, 13.595], [0.328, 3.688, 15.327], [3.156, 0.128, 12.578], [8.298, 9.291, 17.983], [2.022, 1.741, 11.216], [6.645, 2.2, 19.348]]}, "notes_on_the_results": {"known_limit": "Where our DFT code holds a lanthanide's 4f shell in the core, it uses pslibrary's PAW files with an added f projector. That projector was set by agreement with VASP, so a repeat in VASP isn't wholly independent. "}, "run_times": ["melt and quench of 2 cells with the learned potential PET-MAD, 64 runs (164 atoms): 2,078 to 4,706 s each on 4 vCPUs (AMD EPYC, Intel Xeon).", "r²SCAN relaxation in our DFT code, 128 runs (164 atoms): 149 to 1,070 s each on 16 vCPUs (AMD EPYC, Intel Xeon).", "HSE06 single point in our DFT code, 4 runs (164 atoms): 526 to 915 s each on 16 vCPUs (AMD EPYC, Intel Xeon)."]}